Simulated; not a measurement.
{"formula": "Sr2FeN2", "space_group": "C2/m", "property": "Bader charges", "method": {"name": "r²SCAN, with Bader's analysis of the density", "program": "our DFT code", "known_error": "In our tests on over 100 crystals, our DFT code's and VASP's mean charges of an element differed by 0.01 e in the median, and by about 0.3 e at most, in perchlorates, where our DFT code's match a calculation with all the electrons."}, "notes": ["Sites are numbered by element in the order of the structure's list, and are given only where an element's atoms differ by 0.05 e or more.", "A Bader charge is not an oxidation state: in a salt it's usually smaller, and in an alloy it also counts how the atoms share the space.", "Our own script averages the atoms' charges, and gives any maximum of the density on a bond between two like atoms of a non-metal or metalloid to those atoms.", "The remaining notes are on the crystal's structure and ground state.", "r²SCAN can choose the wrong magnetic order, or give one to a crystal that really has none.", "r²SCAN puts the magnetic metals Cr, Fe and Co too low in energy beside many of their compounds, so this crystal's energy above the hull may be too high."], "caution": "The crystal's structure or ground state is in some doubt; see the notes after the results.", "values": {"mean_charges_e": {"Sr": 1.4, "Fe": 0.63, "N": -1.72}, "charges_of_unlike_sites_e": {"N1": -1.78, "N2": -1.65}, "mean_basin_volumes_Å3": {"Sr": 19.2, "Fe": 17.8, "N": 17.7}}, "structure": {"cell": {"a": 11.422, "b": 5.312, "c": 7.218, "beta": 123.26}, "sites": [["Sr", "4i", 0.0478, 0, 0.279], ["Sr", "4i", 0.3189, 0, 0.9066], ["Fe", "4i", 0.3738, 0, 0.3742], ["N", "4i", 0.1924, 0, 0.1182], ["N", "4i", 0.4808, 0, 0.6853]], "relaxed_in": "r²SCAN", "starting_structure": "a calculated one from the Alexandria database"}, "ground_state": {"method": "r²SCAN", "program": "our DFT code", "energy_above_hull_meV_per_atom": 14, "magnetic_order": "antiferromagnetic"}, "notes_on_the_results": {"notes": ["The remaining notes are on the crystal's structure and ground state.", "Without a U, the gap in r²SCAN of a compound with moments on an open d shell can be several times too narrow."]}, "run_times": {"this_property": ["Our DFT code, r²SCAN single point with Bader charges (20 atoms, 120 k-points, spin-polarised): 41 s on 16 vCPUs (AMD EPYC)."]}}